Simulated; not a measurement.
{"formula": "Rb3Bi2NpTe6", "space_group": "C2/m", "property": "magnetic ordering temperature, exchange couplings and magnons", "method": {"name": "r²SCAN+rVV10 fit to collinear orders' energies, with a classical Monte Carlo", "program": "The DFT code and UppASD 6.0.2", "known_error": "Our tests had too few crystals with such spins to give its error."}, "notes": ["These values belong to the calculated collinear order, which may well not be the real one, and another order would have others.", "The couplings are from the energies of collinear orders, with the relaxed crystal held. 10 runs were made, in cells of up to 24 atoms. The k-meshes have 12 to 18 points.", "The Curie–Weiss temperature is much rougher than an ordering temperature, and can have the wrong sign where couplings compete.", "With the same couplings, quantum spins S would have mean-field and Curie–Weiss temperatures (S + 1)/S times as large as these classical ones.", "The remaining notes are on the crystal's structure and ground state.", "A partly filled 5f shell has several states in r²SCAN, and a calculation can end in one that is up to 0.1 eV per atom above the lowest, with another gap and another ranking of the magnetic orders.", "The ground state's moments on neptunium are the spins alone, without the orbital moments that spin–orbit coupling brings. The real moments on neptunium, and their order, may be quite different, or they may vanish.", "The ground state's band edges weren't searched for again with spin–orbit coupling, so its gap with that may be too wide. The ground state's two gaps alone don't show whether spin–orbit coupling has inverted the bands.", "With moments on an open 5f shell, the gap in r²SCAN+rVV10 was typically one to two thirds of HSE06's in our tests, both without spin–orbit coupling, which may narrow them.", "With spin–orbit coupling a gap in r²SCAN+rVV10 is usually too narrow, unless the bands are inverted, so it needn't be nearer the real one than the gap without.", "r²SCAN+rVV10 can choose the wrong magnetic order, or give one to a crystal that really has none."], "caution": "Some of these results are doubtful; see the notes after them.", "values": {"neel_temperature_K": null}, "structure": {"cell": {"a": 7.931, "b": 13.737, "c": 8.879, "beta": 107.33}, "sites": [["Rb", "2a", 0, 0, 0], ["Rb", "4g", 0, 0.3337, 0], ["Bi", "4h", 0, 0.1667, 0.5], ["Np", "2d", 0, 0.5, 0.5], ["Te", "4i", 0.2333, 0, 0.706], ["Te", "8j", 0.2364, 0.3323, 0.7062]], "relaxed_in": "r²SCAN+rVV10", "starting_structure": "a calculated one from the Alexandria database"}, "ground_state": {"method": "r²SCAN+rVV10", "program": "dft", "energy_above_hull_meV_per_atom": 4, "magnetic_order": "antiferromagnetic", "kind_of_order_is_decided_in_this_method": false}, "notes_on_the_results": {"notes": ["Because of the f moments of Np, none of the figures below is given as a value.", "They are fitted to E = −Σ J e·e over pairs of unit vectors, so a positive J favours parallel spins. There are 3 couplings, out to 8.9 Å, which take in those of longer bonds. Of the couplings, 1 is too small to tell from none, and taken as none. The fit misses the energies by 0.02 meV per spin, where those energies span 0.46 meV per spin. The spins are Np 4.0 μB, by the orders' net moments. Spin–orbit coupling is left out, and the functional describes the f moments of Np badly, so what follows may be far from the truth.", "The chief couplings in meV, each with the first atom's number of such neighbours and how their spins lie: Np–Np −0.11 (6 at 7.93 Å, 67% opposed).", "All of one atom's couplings add up to: Np +0.22 meV. In such a sum each counts as positive where it favours this order. In the model, parallel spins lie 0.43 meV per spin above this order, with the structure held.", "Cooled in UppASD, the model ends in a spiral or canted state, 0.06 meV per spin below this order. That gain is 33.5% of the cooled state's energy. In that state the Np–Np pairs at 7.93 Å that are parallel in this order have a mean cosine of −0.50, and the Np–Np pairs at 7.93 Å that are opposed in this order have a mean cosine of −0.50.", "In a classical Monte Carlo (UppASD) the cooled state orders at 0.39 K, against 1.3 K in mean field. That state isn't the collinear order that was calculated. In one direction its order has next to no stiffness, since its layers or chains are hardly coupled or since couplings cancel, and a lone layer or chain of such spins never quite orders. So the Monte Carlo's figure is only an estimate: the temperature at which the order spreads across the finite sample that was simulated, or across one of its layers. Whether and where the real crystal orders would depend on its anisotropy and on quantum fluctuations, which are left out. The Curie–Weiss temperature is −2.5 K for these classical spins.", "The remaining notes are on the crystal's structure and ground state.", "The magnetic order is undecided, since the lowest states are too close to rank with confidence. The spins lie 7.9 Å or more apart and hardly couple, so they would be paramagnetic at all but the lowest temperatures.", "The gap depends on the order: in r²SCAN+rVV10 and on the same k-points, another state, with a net moment of 4.0 μB per formula unit, has a gap that is 0.05 eV narrower."]}, "run_times": {"this_property": ["r²SCAN+rVV10 single point, 10 runs (24 atoms, spin-polarised): from 40 s (12 k-points) to 3.1 min (18 k-points) on 16 vCPUs, summing to 14 min.", "UppASD, classical Heisenberg Monte Carlo temperature scan with the model's ground state (2 spins and 6 couplings per cell, supercells of some thousands of spins): 76 s on 16 vCPUs (AMD EPYC).", "Together these used 3.9 vCPU-hours."]}}